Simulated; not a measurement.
{"formula": "Au2SnP2", "space_group": "Cmcm", "property": "optical response and colour of a metal", "method": {"name": "r²SCAN", "program": "dft", "known_error": "In our tests on 21 metals, its reflectance near 633 nm missed the measured one by 4 percentage points in the median, but by 19 to 28 in copper, TiN and AuAl₂, and in an earlier test by 38 in VN."}, "notes": ["The spectrum is that of independent particles, without local fields or spin–orbit coupling. The free electrons' damping isn't calculated, but taken as 0.1 eV. The transitions between bands are smeared by 0.1 eV, and their lifetimes, which would smooth peaks and dips, are left out.", "A reflectance is a flat surface's at normal incidence, and the colour is that of its mirror reflection in daylight. They and ε are means over polarisations. The film is free-standing and has that mean ε, and the sunlight is AM1.5G. The sphere is far smaller than the wavelength, and a value for a range is a mean over photon energy. The dip is the lowest clear local minimum from 390 to 750 nm, and its place is only rough.", "r²SCAN puts the filled d bands of Au too high, so any transitions from them begin too low, in a true metal by some tenths of an eV.", "The lowest plasmon is taken as the first energy at which ε₁ rises through zero with an ε₂ under 2, or under 5 if that zero is sharp. The strongest peak of energy loss can lie far higher. Over 8 eV ε₁ often grazes zero, so the plasmon can be many eV wide, and another zero could have counted. Its energy hasn't been tested against measurement."], "values": {"unscreened_plasma_energy_of_free_electrons_eV": 5.15, "least_unscreened_plasma_energy_over_polarisations_eV": 4.97, "polarisation_of_plasmon_and_onset": "none, as they are those of the mean ε", "lowest_plasmon_eV": 14.43, "interband_onset_eV": null, "reflectance_percent": {"450 nm": 47, "550 nm": 51, "633 nm": 47, "650 nm": 47}, "permittivity_at_633_nm": {"ε1": 0.58, "ε2": 14}, "dip_in_reflectance": {"wavelength_nm": 650, "reflectance_percent": 47}, "interband_ε2": {"0.5 eV": 45, "0.75 eV": 41, "1 eV": 33, "1.25 eV": 20, "1.5 eV": 14, "2 eV": 14, "3 eV": 10, "5 eV": 8.7}, "colour_CIELAB": {"L*": 76, "a*": -4, "b*": 3, "C*": 5}, "sunlight_absorbed_by_an_opaque_piece_percent": 41, "daylight_through_a_10_nm_film_percent": 29, "width_of_hyperbolic_range_eV": 0.0, "absorption_of_a_small_sphere_in_water_um2_per_um3": {"400 to 700 nm": 19, "700 to 1350 nm": 7.2}, "mean_interband_ε2_from_800_to_2500_nm": 30}, "structure": {"cell": {"a": 3.229, "b": 11.375, "c": 11.239}, "sites": [["Au", "4a", 0, 0, 0], ["Au", "4c", 0, 0.2271, 0.25], ["Sn", "4c", 0, 0.4758, 0.25], ["P", "8f", 0, 0.2018, 0.0441]], "relaxed_in": "r²SCAN", "starting_structure": "a calculated one from the Alexandria database"}, "ground_state": {"method": "r²SCAN", "program": "dft", "energy_above_hull_meV_per_atom": 16, "magnetic_order": "none"}, "notes_on_the_results": {"notes": ["The free electrons' plasma energy is 5.15 eV (5.4 along a, 5.1 along b and 5.0 along c). The mean ε₁ first rises through zero at 1.91 eV, but with an ε₂ of 13 that is too damped to count as a plasmon. The lowest zero that is sharp, or has little loss, is the plasmon at 14.43 eV.", "Up to 8 eV, the mean ε₂ of the transitions between bands has a local peak of 16 at 2.3 eV. It is already over 1 at 0.3 eV, the lowest energy that is looked at, so no onset is given. A clear window, in which it stays under 1 just above the plasmon, is looked for only where the plasmon lies under 5 eV.", "At 633 nm, by axis, ε is −6.7 + 16i along a, 3.5 + 11i along b and 4.9 + 14i along c. Depending on the polarisation, it reflects 60% along a, 39% along b and 43% along c, a contrast of 21 points.", "The absorption of a small sphere of it in water has no strong, clear peak between 0.5 and 5 eV, but rises to 58 μm² per μm³ by 5 eV. The sphere's plasmon needs ε₁ near −3.5 and a small ε₂.", "From 2.53 eV to 4.98 eV, ε₁ is negative for one polarisation and positive for another, and that is the widest of several such stretches. But to count as hyperbolic it has to be larger in size than ε₂ in both, and no such range is 0.05 eV wide. Within that stretch it comes nearest at 3.38 eV, where ε is −2.3 + 6.5i along a, 3.5 + 9.9i along b and 4.3 + 14i along c."]}, "run_times": {"this_property": ["r²SCAN single point with independent-particle optics (10 atoms, 324 k-points, 124 bands, k·p interpolation between the k-points): 98 s on 4 vCPUs (AMD EPYC)."]}}